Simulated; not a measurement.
{"formula": "SrCaMn2O6", "space_group": "Pmc2_1", "property": "relaxed structure and formation energy", "method": {"name": "r²SCAN+U (U = 1.7 eV on Mn)", "program": "dft", "known_error": "On oxides and halides with a U in our tests, it missed measured formation enthalpies by 0.03 eV per atom and volumes by 1% on average. Its competing phases and elements may have used any of our builds. Put on one zero, their energies agreed within 0.13 meV per atom in nine of ten, but about one magnetic run in fifty ended in another state."}, "notes": ["The hull is built from a list of measured and predicted phases of these elements, in the same method. Most of those were relaxed by a learned potential and then loosely by DFT, which in a few left the potential's cell as it was.", "The energies of the metals with a U, and of O₂, F₂ and Cl₂, each have a shift that is fitted to measured formation enthalpies.", "A label such as O1 counts that element's sites, in the structure's order.", "The formation energy is relative to fcc Sr (ferromagnetic in r²SCAN, unlike the real metal; the moments lower that metal by about 8 meV per Sr atom), fcc Ca, Mn's fitted energy and O₂'s fitted energy.", "The relaxed crystal is itself among the listed phases, one from the Materials Project.", "In our tests on oxides, the gap in r²SCAN with a U missed measured ones by 0.5 eV on average, and was about as often too wide as too narrow.", "r²SCAN+U can choose the wrong magnetic order, or give one to a crystal that really has none."], "values": {"formation_energy_eV_per_atom": -2.513, "energy_above_hull_meV_per_atom": 40, "band_gap_eV": 1.25, "gap_is_direct": true, "least_direct_gap_eV": 1.25, "density_g_per_cm3": 5.19, "volume_Å3_per_atom": 10.66, "magnetic_order": "antiferromagnetic", "kind_of_order_is_decided_in_this_method": true, "net_moment_μB_per_formula_unit": 0.0, "dimensions_of_bonding": 3, "is_polar": true, "nearest_neighbours_Å": {"Mn–O": 1.87, "Ca–O": 2.37, "Sr–O": 2.47}, "neighbours": {"Sr": "12 O at 2.47 to 3.02 Å [SrO₁₂ cuboctahedron]", "Ca": "12 O at 2.37 to 2.98 Å [distorted CaO₁₂ cuboctahedron]", "Mn": "6 O at 1.87 to 1.93 Å [MnO₆ octahedron]", "O1": "2 Mn at 1.93 Å (167° apart) and 4 Sr at 2.47 to 2.86 Å", "O2": "2 Mn at 1.87 Å (161° apart) and 4 Ca (2 at 2.37 to 2.50 and 2 at 2.85 to 2.98 Å)", "O3": "2 Mn at 1.89 and 1.90 Å (165° apart), 2 Sr at 2.47 and 2.66 Å and 2 Ca at 2.58 and 2.95 Å", "O4": "2 Mn at 1.90 and 1.91 Å (163° apart), 2 Ca at 2.41 and 2.56 Å and 2 Sr at 2.71 and 3.02 Å"}, "shortest_distances_of_other_pairs_Å": {"Ca–Mn": 3.14, "Sr–Mn": 3.21, "Mn–Mn": 3.69, "Sr–Sr": 3.74, "Ca–Ca": 3.75, "Sr–Ca": 3.77}, "lowest_mixture_of_other_formulas": [{"formula": "SrMnO3", "space_group": "C222_1", "share_of_atoms": 0.5, "formation_energy_eV_per_atom": -2.551, "structure_is_from": "the Materials Project"}, {"formula": "Ca2Mn3O8", "space_group": "C2/m", "share_of_atoms": 0.325, "formation_energy_eV_per_atom": -2.432, "structure_is_from": "the Materials Project"}, {"formula": "Ca2MnO4", "space_group": "I4_1/acd", "share_of_atoms": 0.175, "formation_energy_eV_per_atom": -2.784, "structure_is_from": "the Materials Project"}], "energy_above_that_mixture_meV_per_atom": 40}, "structure": {"cell": {"a": 7.527, "b": 5.333, "c": 5.313}, "sites": [["Sr", "2a", 0, 0.2468, 0], ["Ca", "2b", 0.5, 0.2517, 0.0373], ["Mn", "4c", 0.2546, 0.2489, 0.5149], ["O", "2a", 0, 0.2899, 0.5135], ["O", "2b", 0.5, 0.1909, 0.5048], ["O", "4c", 0.2327, 0.0239, 0.2395], ["O", "4c", 0.2841, 0.4753, 0.7881]], "relaxed_in": "r²SCAN+U (U = 1.7 eV on Mn)", "before_relaxation": {"source": "a calculated one from the Materials Project", "space_group": "Pmc2_1", "cell": {"a": 7.683, "b": 5.468, "c": 5.43}, "sites": [["Sr", "2a", 0, 0.2459, 0], ["Ca", "2b", 0.5, 0.2495, 0.0173], ["Mn", "4c", 0.2543, 0.2504, 0.5102], ["O", "2a", 0, 0.2918, 0.5145], ["O", "2b", 0.5, 0.188, 0.5136], ["O", "4c", 0.2326, 0.02, 0.2427], ["O", "4c", 0.2852, 0.4807, 0.7821]]}}, "notes_on_the_results": {"notes": ["DFT reaches this structure both by itself and after a learned potential has taken the relaxation's first steps. No distortion of lower symmetry was looked for, except any that an order of spins or orbitals brings, so the crystal may be unstable against one.", "Through its 12 O, Sr shares faces with 4 Sr, 2 Ca and 8 Mn, and corners with 4 Sr and 8 Ca. Through its 12 O, Ca shares faces with 2 Sr, 4 Ca and 8 Mn, and corners with 8 Sr and 4 Ca. Through its 6 O, Mn shares faces with 4 Sr and 4 Ca, and corners with 6 Mn (Mn–O–Mn 161 to 167°).", "Another structure of this formula, one from the Materials Project in space group I-42m, lies 5 meV per atom above the crystal, which counts as a tie, and has nearly the same volume.", "Occupations of the d shells' natural orbitals, out of 1 for each spin, with U = 1.7 eV on Mn: Mn, majority 0.99 × 3, 0.46 × 2 and minority 0.31 × 2, 0.16 × 3.", "The band gap is direct, at Γ."]}, "run_times": {"relaxation_and_ground_state": ["The learned potential PET-OMat, first guess at the structure, which DFT may not use (20 atoms): 12 s on 4 vCPUs (AMD EPYC).", "r²SCAN+U single point, 12 runs (20 atoms): from 21 s (96 k-points, light settings) to 38 s (96 k-points, spin-polarised, light settings) on 4 vCPUs (AMD EPYC), summing to 5.9 min.", "r²SCAN+U single point, 30 runs (spin-polarised): from 11 s (20 atoms, 96 k-points, light settings) to 32 s (40 atoms, 96 k-points) on 16 vCPUs (AMD EPYC), summing to 11 min.", "r²SCAN+U relaxation, 4 runs (spin-polarised): from 24 s (20 atoms, 54 k-points, 6 steps) to 64 s (40 atoms, 45 k-points, 7 steps) on 16 vCPUs (AMD EPYC), summing to 2.3 min.", "r²SCAN+U search for the lowest filling of the orbitals (20 atoms, 18 k-points, spin-polarised, light settings): 66 s on 4 vCPUs (AMD EPYC).", "r²SCAN+U single point with band energies, 3 runs (20 atoms, 192 k-points, spin-polarised): from 34 s (bands at 30 k-points) to 52 s (bands at 96 k-points) on 16 vCPUs (AMD EPYC), summing to 2.1 min.", "Together these used 4.5 vCPU-hours."]}}